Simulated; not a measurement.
{"formula": "Ca3Mg4", "space_group": "P6_3/m", "property": "plasma frequency and Fermi velocity", "method": {"name": "r²SCAN", "program": "The DFT code and BoltzTraP2 26.3.1", "known_error": "In our tests on 28 metals, its plasma frequencies missed the measured ones by 13% in the median and were mostly too high, most of all in the magnets Fe and FeSn, at 1.7 and 2.6 times the measured."}, "notes": ["BoltzTraP2 interpolated the bands from 2952 irreducible k-points. The sums over the Fermi surface are at 300 K, without spin–orbit coupling. The plasma frequency is Drude's, unscreened. All electrons are taken to have one mean free path λ, which isn't calculated. Correlations that make electrons heavier are left out."], "structure": {"cell": {"a": 9.505, "c": 5.461}, "sites": [["Ca", "6h", 0.4503, 0.0918, 0.25], ["Mg", "2c", "1/3", "2/3", 0.25], ["Mg", "6h", 0.046, 0.8293, 0.25]], "relaxed_in": "r²SCAN", "starting_structure": "a calculated one from the Open Quantum Materials Database"}, "values": {"plasma_frequency_eV": 3.6, "rms_fermi_velocity_1e5_m_per_s": 4.54, "resistivity_times_mean_free_path_1e-16_ohm_m2": 18.6, "lowest_plasma_frequency_eV": 3.51, "highest_plasma_frequency_eV": 3.76, "resistivity_times_mean_free_path_along_best_axis_1e-16_ohm_m2": 16.4, "resistivity_times_mean_free_path_along_worst_axis_1e-16_ohm_m2": 19.9}, "ground_state": {"method": "r²SCAN", "program": "dft", "energy_above_hull_meV_per_atom": 97, "magnetic_order": "none"}, "notes_on_the_results": {"notes": ["The plasma frequency is 3.51 eV in the ab plane and 3.76 along c, with a root mean square of 3.60. On their own k-mesh, these sums have 0.73 states per eV and atom at the Fermi level.", "The resistivity times λ is 19.9 × 10⁻¹⁶ Ω m² in the ab plane and 16.4 along c, with a harmonic mean of 18.6."]}, "run_times": {"this_property": ["r²SCAN single point with band energies, 12 runs (14 atoms, 112 k-points): from 8 s (bands at 25 k-points) to 2.5 min (bands at 1,476 k-points) on 16 vCPUs (Intel Xeon), summing to 8.4 min.", "BoltzTraP2, band interpolation and Boltzmann transport, 6 runs (14 atoms, 10 bands): from 4 s (25 irreducible k-points) to 63 s (2,952 irreducible k-points) on 4 vCPUs (AMD EPYC), summing to 91 s.", "Together these used 2.4 vCPU-hours."]}}